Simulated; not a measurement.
{"series": "abstraction by a radical, as the crystal changes (reaction: NH₂(g) + H* → NH₃(g); face: (0001); cover of the other sites: H)", "what_changes": "the crystal", "about": "These values are gathered from the members' own records, and the series may have further members that aren't given here. A pair of members is compared in the methods that have both. The methods disagree on it if two put it in opposite orders, each by more than any stated margin, and it's otherwise too close to tell if one is within that margin. Signs are counted likewise. A percentage is null where the mean size is within the margin. Agreement between methods doesn't show that they're right.", "quantities": [{"quantity": "the largest rise on the whole way from the reactants to the products, any desorption included, in eV", "methods_and_checks": ["Plane-wave PAW DFT on slabs in the DFT code, with no zero-point terms. A learned potential proposed the structures, r²SCAN+rVV10 converged them, and any other method is a single point on those. This sort of step missed our check against measurements. Against 3 measured activation energies for an H atom to take hydrogen from silicon or diamond, with zero-point terms added and the lowest of our mechanisms for each, r²SCAN+rVV10 was off by 0.15 eV on average (131% of their mean size), and too low in each. Most of that error is diamond's, as silicon has almost no barrier. RPBE has no dispersion term, so can put a state that dispersion binds, as it does a large adsorbed molecule, far too high. The methods' agreement is therefore also counted without it."], "members": [{"member": "AlN, at a surface Al atom, with one top atom in four uncovered", "note": "No saddle was found.", "r²SCAN+rVV10": 2.67, "HSE06-D3(BJ)": 2.67, "rev-vdW-DF2": 2.43, "RPBE": 1.91}, {"member": "GaN, at a surface Ga atom, with one top atom in four uncovered", "r²SCAN+rVV10": 1.97, "HSE06-D3(BJ)": 1.97, "rev-vdW-DF2": 1.73, "RPBE": 1.19}, {"member": "InN, at a surface In atom, with one top atom in four uncovered", "note": "No saddle was found. Its own record lists a doubt. One of its states has partly filled levels, and so no true spin state.", "r²SCAN+rVV10": 1.51, "HSE06-D3(BJ)": 1.52, "rev-vdW-DF2": 1.32, "RPBE": 0.88}], "agreement": {"margin": 0.03, "all methods but RPBE": {"on_each_member's_sign": {"agree": 3, "disagree": 0}, "on_each_pair's_order": {"agree": 3, "disagree": 0}}, "all methods": {"on_each_member's_sign": {"agree": 3, "disagree": 0}, "on_each_pair's_order": {"agree": 3, "disagree": 0}}, "HSE06-D3(BJ) against r²SCAN+rVV10": {"on_each_member's_sign": {"agree": 3, "disagree": 0}, "on_each_pair's_order": {"agree": 3, "disagree": 0}, "mean_difference": 0.00333, "mean_absolute_difference_as_percent_of_the_mean_size": 0.2, "mean_absolute_difference_in_changes_between_members_as_percent_of_their_mean_size": 0.9}, "rev-vdW-DF2 against r²SCAN+rVV10": {"on_each_member's_sign": {"agree": 3, "disagree": 0}, "on_each_pair's_order": {"agree": 3, "disagree": 0}, "mean_difference": -0.223, "mean_absolute_difference_as_percent_of_the_mean_size": 10.9, "mean_absolute_difference_in_changes_between_members_as_percent_of_their_mean_size": 4.3}, "RPBE against r²SCAN+rVV10": {"on_each_member's_sign": {"agree": 3, "disagree": 0}, "on_each_pair's_order": {"agree": 3, "disagree": 0}, "mean_difference": -0.723, "mean_absolute_difference_as_percent_of_the_mean_size": 35.3, "mean_absolute_difference_in_changes_between_members_as_percent_of_their_mean_size": 12.9}}}, {"quantity": "the adsorption energy, in eV", "methods_and_checks": ["Plane-wave PAW DFT on slabs in the DFT code, with no zero-point terms. A learned potential proposed the structures, r²SCAN+rVV10 converged them, and any other method is a single point on those. This sort of step missed our check against measurements. Against 3 measured activation energies for an H atom to take hydrogen from silicon or diamond, with zero-point terms added and the lowest of our mechanisms for each, r²SCAN+rVV10 was off by 0.15 eV on average (131% of their mean size), and too low in each. Most of that error is diamond's, as silicon has almost no barrier. RPBE has no dispersion term, so can put a state that dispersion binds, as it does a large adsorbed molecule, far too high. The methods' agreement is therefore also counted without it."], "members": [{"member": "AlN, at a surface Al atom, with one top atom in four uncovered", "r²SCAN+rVV10": -2.53, "HSE06-D3(BJ)": -2.42, "rev-vdW-DF2": -2.5, "RPBE": -1.94}, {"member": "GaN, at a surface Ga atom, with one top atom in four uncovered", "r²SCAN+rVV10": -1.78, "HSE06-D3(BJ)": -1.67, "rev-vdW-DF2": -1.74, "RPBE": -1.17}], "agreement": {"margin": 0.03, "all methods but RPBE": {"on_each_member's_sign": {"agree": 2, "disagree": 0}, "on_each_pair's_order": {"agree": 1, "disagree": 0}}, "all methods": {"on_each_member's_sign": {"agree": 2, "disagree": 0}, "on_each_pair's_order": {"agree": 1, "disagree": 0}}, "HSE06-D3(BJ) against r²SCAN+rVV10": {"on_each_member's_sign": {"agree": 2, "disagree": 0}, "on_each_pair's_order": {"agree": 1, "disagree": 0}, "mean_difference": 0.11, "mean_absolute_difference_as_percent_of_the_mean_size": 5.1, "mean_absolute_difference_in_changes_between_members_as_percent_of_their_mean_size": 0.0}, "rev-vdW-DF2 against r²SCAN+rVV10": {"on_each_member's_sign": {"agree": 2, "disagree": 0}, "on_each_pair's_order": {"agree": 1, "disagree": 0}, "mean_difference": 0.035, "mean_absolute_difference_as_percent_of_the_mean_size": 1.6, "mean_absolute_difference_in_changes_between_members_as_percent_of_their_mean_size": 1.3}, "RPBE against r²SCAN+rVV10": {"on_each_member's_sign": {"agree": 2, "disagree": 0}, "on_each_pair's_order": {"agree": 1, "disagree": 0}, "mean_difference": 0.6, "mean_absolute_difference_as_percent_of_the_mean_size": 27.8, "mean_absolute_difference_in_changes_between_members_as_percent_of_their_mean_size": 2.7}}}, {"quantity": "the reaction energy, in eV", "methods_and_checks": ["Plane-wave PAW DFT on slabs in the DFT code, with no zero-point terms. A learned potential proposed the structures, r²SCAN+rVV10 converged them, and any other method is a single point on those. This sort of step missed our check against measurements. Against 3 measured activation energies for an H atom to take hydrogen from silicon or diamond, with zero-point terms added and the lowest of our mechanisms for each, r²SCAN+rVV10 was off by 0.15 eV on average (131% of their mean size), and too low in each. Most of that error is diamond's, as silicon has almost no barrier. RPBE has no dispersion term, so can put a state that dispersion binds, as it does a large adsorbed molecule, far too high. The methods' agreement is therefore also counted without it."], "members": [{"member": "AlN, at a surface Al atom, with one top atom in four uncovered", "r²SCAN+rVV10": -1.09, "HSE06-D3(BJ)": -1.12, "rev-vdW-DF2": -1.25, "RPBE": -1.26}, {"member": "GaN, at a surface Ga atom, with one top atom in four uncovered", "r²SCAN+rVV10": -1.24, "HSE06-D3(BJ)": -1.28, "rev-vdW-DF2": -1.44, "RPBE": -1.44}, {"member": "InN, at a surface In atom, with one top atom in four uncovered", "note": "Its own record lists a doubt. One of its states has partly filled levels, and so no true spin state.", "r²SCAN+rVV10": -2.28, "HSE06-D3(BJ)": -2.34, "rev-vdW-DF2": -2.53, "RPBE": -2.43}], "agreement": {"margin": 0.03, "all methods but RPBE": {"on_each_member's_sign": {"agree": 3, "disagree": 0}, "on_each_pair's_order": {"agree": 3, "disagree": 0}}, "all methods": {"on_each_member's_sign": {"agree": 3, "disagree": 0}, "on_each_pair's_order": {"agree": 3, "disagree": 0}}, "HSE06-D3(BJ) against r²SCAN+rVV10": {"on_each_member's_sign": {"agree": 3, "disagree": 0}, "on_each_pair's_order": {"agree": 3, "disagree": 0}, "mean_difference": -0.0433, "mean_absolute_difference_as_percent_of_the_mean_size": 2.8, "mean_absolute_difference_in_changes_between_members_as_percent_of_their_mean_size": 2.5}, "rev-vdW-DF2 against r²SCAN+rVV10": {"on_each_member's_sign": {"agree": 3, "disagree": 0}, "on_each_pair's_order": {"agree": 3, "disagree": 0}, "mean_difference": -0.203, "mean_absolute_difference_as_percent_of_the_mean_size": 13.2, "mean_absolute_difference_in_changes_between_members_as_percent_of_their_mean_size": 7.6}, "RPBE against r²SCAN+rVV10": {"on_each_member's_sign": {"agree": 3, "disagree": 0}, "on_each_pair's_order": {"agree": 3, "disagree": 0}, "mean_difference": -0.173, "mean_absolute_difference_as_percent_of_the_mean_size": 11.3, "mean_absolute_difference_in_changes_between_members_as_percent_of_their_mean_size": 4.2}}}]}